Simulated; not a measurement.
{"formula": "ZnGaAsS", "space_group": "R3m", "property": "point defect", "of": {"defect": "As vacancy"}, "method": {"name": "r²SCAN supercell at one k-point, searched from several starting structures in PBEsol, corrected for its size, and set against HSE06's band edges", "program": "VASP 6.6.1, with our DFT code for the band edges and the permittivity, and pydefect 0.10.1 for the correction", "known_error": "Seven anion vacancies' levels were 0.6 eV from measured ones on average; formation energies were 0.5 eV off for Schottky and Frenkel pairs, nearly all in halides, and a like calculation of neutral oxygen vacancies was 0.8 eV off."}, "notes": ["Charges from +3 to −3 were calculated, in a supercell of 48 atoms whose images lie 10.4 Å apart. There, at one mean-value k-point, away from Γ, VASP relaxed 19 defect structures with PBEsol, and then, with r²SCAN, the best at each charge that the defect held. A relaxation stops, often at its first step in the second functional, once it is predicted to gain under 4 meV more in the first or 8 meV in the second, and that gain is counted. One that runs out of steps may have up to 50 meV left. The size correction (after Kumagai and Oba) uses a static permittivity of 10.7 to 11.1 by axis.", "The remaining notes are on the crystal's structure and ground state.", "The gap in r²SCAN is typically 20 to 30% too narrow, by our tests."], "caution": "Some of these results are doubtful; see the notes after them.", "structure": {"cell": {"a": 3.922, "c": 19.163}, "sites": [["Zn", "3a", 0, 0, 0], ["Ga", "3a", 0, 0, 0.4974], ["As", "3a", 0, 0, 0.8732], ["S", "3a", 0, 0, 0.3748]], "relaxed_in": "r²SCAN", "starting_structure": "a calculated one, made by putting other elements into a structure from the Materials Project or the Crystallography Open Database and relaxing it with the learned potential PET-OMat"}, "values": {"host_band_gap_eV": 1.92, "stable_charges": [1, 0, -1, -2, -3], "further_charges_may_be_stable": true, "transition_levels": [{"charges": "+1/0", "above_valence_band_eV": 0.75, "below_conduction_band_eV": 1.17}, {"charges": "0/-1", "above_valence_band_eV": 0.78, "below_conduction_band_eV": 1.14}, {"charges": "-1/-2", "above_valence_band_eV": 1.68, "below_conduction_band_eV": 0.24}, {"charges": "-2/-3", "above_valence_band_eV": 1.83, "below_conduction_band_eV": 0.09}], "formation_energy_with_fermi_level_at_valence_band_top_eV": {"+3": 1.89, "+2": 2.14, "+1": 1.81, "0": 2.56, "-1": 3.34, "-2": 5.02, "-3": 6.85}, "formation_energy_with_fermi_level_in_mid_gap_eV": 2.38, "growth_for_these_energies": {"favours_the_defect": "most", "chemical_potentials_from_elements_at_0_K_eV": {"As": -0.91}, "in_equilibrium_with": ["the phases into which the crystal would decompose, in its place", "elemental Ga", "solid GaAs from the Materials Project"]}, "opposite_growth": {"chemical_potentials_from_elements_at_0_K_eV": {"As": 0.0}, "in_equilibrium_with": ["the phases into which the crystal would decompose, in its place", "elemental As"], "adds_to_formation_energy_eV": 0.91}, "unpaired_electrons": {"+1": 0, "0": 1, "-1": 0, "-2": 1, "-3": 0}, "capture_of_a_carrier": {"charge_before": 0, "captures": "electron", "zero_phonon_line_eV": 1.14, "relaxation_energy_eV": 0.37, "mean_phonon_energy_meV": 22, "huang_rhys_factor": 16.9, "classical_barrier_to_nonradiative_capture_eV": 0.4, "emission_peak_if_radiative_eV": 0.77, "emission_width_at_300_K_eV": 0.33}}, "ground_state": {"method": "r²SCAN", "program": "our DFT code", "energy_above_hull_meV_per_atom": 40, "magnetic_order": "none"}, "notes_on_the_results": {"notes": ["Aligned by the mean electrostatic potential, HSE06's valence-band top lies 0.21 eV below r²SCAN's, and its conduction-band bottom 0.23 eV above r²SCAN's, whose gap is 1.48 eV with the supercell's settings. Unless it is said below, a deep level stays put while those edges move, so its depth changes by that edge's shift.", "At a charge of +1, its 3 nearest Ga (at first 2.41 Å away) move by up to 0.5 Å outwards and 0.4 Å inwards, and its nearest Zn (at first 2.43 Å away) moves about 0.6 Å outwards. At a charge of 0, with one unpaired electron and 51% of the atoms' spin on two Ga, its 3 nearest Ga (at first 2.41 Å away) move by 0.3 to 0.7 Å inwards, and its nearest Zn (at first 2.43 Å away) moves about 0.6 Å outwards. At a charge of −1, one Ga atom nearby moves 1.0 Å towards the site, and then has 1 S at 2.46 Å, 2 Ga at 2.65 Å and 2 As at 2.69 Å. At a charge of −2, with one unpaired electron and 46% of the atoms' spin on one Zn and one Ga, one Ga atom nearby moves 1.5 Å towards the site, and then has 2 Ga at 2.54 Å, 1 Zn at 2.72 Å and 2 As at 2.84 Å. At a charge of −3, one Ga atom nearby moves 1.0 Å towards the site, and then has 2 As at 2.51 to 2.64 Å, 1 Zn at 2.66 Å, 2 Ga at 2.69 to 3.02 Å and 1 S at 3.03 Å, while 2 other Ga atoms move 0.7 to 0.9 Å towards the site.", "At a charge of +3 it or the atoms near it can rearrange, but the best such structure that was found misses being stable by 0.07 eV where it comes nearest: its 3 nearest Ga (at first 2.41 Å away) move about 0.5 Å outwards, and its nearest Zn (at first 2.43 Å away) moves about 0.65 Å outwards.", "These energies put the crystal 40 meV per atom above its competing phases of other formulas, so it is taken as level with them, which narrows the chemical potentials' range or fixes them.", "At a charge of 0 the defect can capture an electron from the conduction-band bottom, which frees 1.14 eV. The atoms then move, by 2.9 amu^½ Å in mass-weighted distance, and give 0.37 eV to phonons, so the emission peaks at 0.77 eV. Of that relaxation, 0.07 eV is the correction for the cell's size, mostly for the ions' polarisation beyond it. The motion and its forces are only those within the cell. By the forces that set off that motion, the phonons' mean energy is 22 meV, and so the Huang–Rhys factor is 17. That makes the band 0.21 eV wide at half its height in the cold, and 0.33 eV at 300 K. The two states' parabolas cross 0.40 eV up, which is the classical barrier to capture without light. Any error in HSE06's gap passes into these energies. Stiff modes rule the phonons' mean energy, so the Huang–Rhys factor is a lower bound. In our tests in GaN, this method's emission peaks were 0.15 to 0.9 eV too low.", "That near the conduction-band bottom, and at so high a charge, (−1/−2) and (−2/−3) may not lie in the gap at all, given the error of the correction for the cell's size.", "With the Fermi level at the valence-band top, S on As's site and a distant vacancy of S together cost 1.0 eV less, so there this vacancy may turn into such a pair.", "The size correction reaches 1.9 eV, so the energy at a charge of −3 is less sure. The level (−2/−3) lies inside r²SCAN's own conduction band, and would leave the gap if it moved with that edge to HSE06's. The charges 0 and −2 are stable by 0.08 eV at most, which is within this method's error, so they may not all be stable. Only the nearest neighbours are listed, so longer bonds may be left out."]}, "run_times": {"this_property": ["Our DFT code, r²SCAN single point (4 atoms, 108 k-points): 7 s on 4 vCPUs (Intel Xeon).", "Our DFT code, HSE06 single point with band energies (4 atoms, 196 k-points, bands at 1 k-point): 32 s on 16 vCPUs (AMD EPYC).", "Our DFT code, r²SCAN single point with band energies (4 atoms, 256 k-points, bands at 4 k-points): 6 s on 4 vCPUs (AMD EPYC).", "Our DFT code, r²SCAN DFPT Γ-point phonons, permittivity and Born charges with their ground state (4 atoms, 256 k-points, 864-point k-mesh for the density and further k-points of its own for the field's response): 91 s on 4 vCPUs (AMD EPYC).", "pydefect, finite-size charge corrections, 24 runs: 1 to 3 s each on 4 vCPUs (AMD EPYC), summing to 54 s.", "Its runs, timed or not, include those on the perfect crystal, and any on an element, but not those behind its hull of competing phases."]}}